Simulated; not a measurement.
{"material": "ScZn on SiGe(110)", "family": "metallic compounds on silicon and germanium", "design": {"semiconductor": "SiGe", "face": "(110)", "contact": "ScZn"}, "name": "ScZn on SiGe(110)", "semiconductor": "SiGe", "semiconductor_face": "(110)", "contact": "ScZn", "contact_structure": "relaxed from COD 1527719", "contact_space_group": "Pm-3m", "spin": "none, so any magnetic order is left out", "terminating_element": null, "segregated_element": null, "method": "Periodic cells of alternating semiconductor and contact, each with two interfaces and its own orientation of the contact, which takes the strain. The learned potential PET-MAD chose each cell's endings and arrangement. Our DFT code then relaxed all but the semiconductor's middle in r²SCAN (PAW, 480 eV). A barrier joins r²SCAN's Fermi level to the bulk's HSE06 band edges through the electrostatic potential in that middle, with spin–orbit coupling in the valence edge. It and the interface energy are means of the cell's two interfaces. The interface energy is against the bulk semiconductor and the strained contact, whose strain energy is the learned potential's, at the chemical potentials given, which are in the middle of any range that is left free, and against the pure element for any added atoms. That with no reservoir has each cell at the potentials that favour it least, of those that the two crystals allow. A relaxation has settled once its forces are under 0.12 eV/Å and the next step promises under 0.03 eV, or once they are under 0.35 eV/Å and two steps have gained under 0.03 eV.", "check_against_measurements": {"summary": "This method failed its comparison with measurements on such contacts. Against published barriers of 12 compound contacts on Si and Ge, half of them sputtered nitrides and most with one reading, it was 0.30 eV off (root mean square). The difference between two contacts was 0.36 eV off, which is worse than the 0.26 eV of predicting none, and had the right sign in only 7 of 18 pairs that differ by 0.2 eV or more. Three of the nitrides, including the worst miss, had an amorphous layer at the interface, which the calculation lacks, but it fails without them too. SiGe and interface energies are unchecked. So these values are this method's, and aren't known to be a real contact's.", "properties": {}}, "notes": ["every interface is clean and at 0 K; the search lets the outer 3 to 4 Å of each crystal mix, which for a reactive metal can take up most or all of the contact, as that may be only 11 Å thick", "the search is short and can miss the lowest arrangement, and the barriers have no image lowering or band bending", "the k-mesh is shifted to leave out the zone's centre, so states at a band's very edge aren't sampled; a negative barrier means that the Fermi level lies in the band, and its size is rough", "VASP supplied the band edges' small steps from the k-mesh to the true extrema, and the spin–orbit shift", "SiGe is an ordered crystal, which stands for the alloy with equal parts"], "caution": "Some of these results are doubtful; see the notes after them.", "electron_barrier_eV": 0.43, "hole_barrier_eV": 0.61, "hse06_band_gap_eV": 1.03, "interface_energy_J_per_m2": -0.85, "interface_energy_with_no_reservoir_J_per_m2": -0.36, "values_are": "means over the cells", "cells_without_a_result": 0, "barrier_standard_error_eV": 0.16, "barrier_standard_error_is": "from the difference between a cell's two interfaces", "chemical_potentials_against_the_elements_eV": {"Si": 0.01, "Ge": 0.01, "Sc": -0.43, "Zn": -0.43}, "cells": [{"contact_face": "(110)", "contact_strains_percent": [-3.9, -3.9], "area_angstrom2": 43.5, "formula": "Ge26Sc20Si24Zn14", "electron_barrier_eV": 0.43, "hole_barrier_eV": 0.61, "interface_energy_J_per_m2": -0.85, "rough_electron_barriers_at_the_semiconductors_upper_and_lower_faces_from_the_field_in_its_middle_eV": [0.27, 0.59], "k_mesh": [6, 4, 1], "largest_force_eV_per_angstrom": 0.069, "relaxation_settled": true, "thickest_mixed_layer_angstrom": 3.3, "contact_atoms": 34, "contact_atoms_over_3.6_angstrom_from_the_semiconductors": 12, "structure_from_the_learned_potential": {"lattice_angstrom": [[0.0, 5.545, 0.0], [-7.841, 0.0, 0.0], [1.507, 3.5, 38.817]], "species": ["Zn", "Zn", "Zn", "Sc", "Sc", "Ge", "Sc", "Sc", "Zn", "Sc", "Si", "Ge", "Zn", "Sc", "Si", "Sc", "Sc", "Si", "Ge", "Si", "Ge", "Si", "Ge", "Ge", "Si", "Si", "Si", "Ge", "Ge", "Si", "Si", "Ge", "Ge", "Si", "Si", "Ge", "Ge", "Si", "Si", "Ge", "Ge", "Si", "Si", "Ge", "Ge", "Si", "Si", "Ge", "Ge", "Si", "Si", "Ge", "Ge", "Ge", "Ge", "Si", "Si", "Si", "Si", "Ge", "Ge", "Sc", "Sc", "Sc", "Sc", "Ge", "Ge", "Sc", "Sc", "Zn", "Zn", "Zn", "Sc", "Sc", "Sc", "Zn", "Zn", "Zn", "Sc", "Sc", "Sc", "Zn", "Zn", "Zn"], "cartesian_positions_angstrom": [[-8.099, 0.382, -17.113], [-1.808, 2.636, -17.014], [-4.347, 2.137, -16.86], [-6.832, 3.293, -17.178], [-3.351, 4.982, -17.029], [-0.305, 1.878, -15.1], [-5.837, 0.437, -15.133], [-0.794, 4.59, -14.732], [-5.598, 3.201, -14.631], [-2.938, 1.986, -14.346], [-3.506, 4.786, -14.186], [-7.169, 4.752, -12.369], [-4.747, 0.864, -12.468], [-7.615, 1.977, -12.394], [-2.396, 2.388, -11.754], [-2.067, 5.094, -11.822], [-4.817, 3.593, -11.764], [-7.731, 5.503, -9.956], [-5.864, 1.548, -9.941], [-4.011, 5.49, -9.861], [-1.965, 1.309, -9.654], [-5.875, 2.736, -7.856], [-7.793, 4.158, -7.905], [-3.957, 4.155, -7.846], [-1.956, 2.817, -7.812], [-3.919, -0.002, -5.883], [0.005, -0.01, -5.909], [-5.882, 1.378, -5.88], [-1.951, 1.387, -5.876], [-1.96, 2.772, -3.921], [-5.881, 2.772, -3.921], [-3.921, 4.158, -3.921], [0.0, 4.158, -3.921], [0.0, 0.0, -1.96], [-3.921, 0.0, -1.96], [-1.96, 1.386, -1.96], [-5.881, 1.386, -1.96], [-5.881, 2.772, 0.0], [-1.96, 2.772, 0.0], [0.0, 4.158, 0.0], [-3.921, 4.158, 0.0], [-3.921, 0.0, 1.96], [0.0, 0.0, 1.96], [-5.881, 1.386, 1.96], [-1.96, 1.386, 1.96], [-1.96, 2.772, 3.921], [-5.881, 2.772, 3.921], [-3.921, 4.158, 3.921], [0.0, 4.158, 3.921], [-0.003, 0.012, 5.858], [-3.926, 0.005, 5.872], [-1.968, 1.393, 5.906], [-5.88, 1.394, 5.903], [-7.842, 4.148, 7.796], [-3.927, 4.171, 7.836], [-1.972, 2.75, 7.92], [-5.88, 2.743, 7.92], [0.002, 5.548, 9.732], [-3.943, 5.59, 9.788], [-1.988, 1.505, 10.018], [-5.878, 1.503, 10.026], [-5.776, 4.059, 11.245], [-2.062, 4.124, 11.214], [-0.071, 1.24, 12.105], [-3.787, 1.224, 12.435], [-3.905, 3.857, 13.239], [-0.009, 3.979, 12.912], [-6.074, 2.899, 14.632], [-1.881, 5.14, 14.514], [-1.086, 2.285, 14.476], [-4.575, 0.016, 14.954], [-7.025, 5.741, 14.63], [-5.93, 6.166, 17.19], [-3.312, 2.424, 16.066], [-0.367, 4.003, 16.943], [-5.483, 3.384, 17.453], [-3.21, 5.108, 17.219], [-0.856, 1.239, 16.897], [-4.328, 4.105, 19.911], [-1.671, 5.756, 19.434], [-7.266, 2.458, 19.472], [-4.182, 1.407, 19.078], [-2.131, 2.956, 18.733], [-6.826, 5.228, 19.588]]}, "structure_relaxed_in_r2scan": {"lattice_angstrom": [[0.0, 5.545, 0.0], [-7.841, 0.0, 0.0], [1.54, 3.435, 38.801]], "species": ["Zn", "Zn", "Zn", "Sc", "Sc", "Ge", "Sc", "Sc", "Zn", "Sc", "Si", "Ge", "Zn", "Sc", "Si", "Sc", "Sc", "Si", "Ge", "Si", "Ge", "Si", "Ge", "Ge", "Si", "Si", "Si", "Ge", "Ge", "Si", "Si", "Ge", "Ge", "Si", "Si", "Ge", "Ge", "Si", "Si", "Ge", "Ge", "Si", "Si", "Ge", "Ge", "Si", "Si", "Ge", "Ge", "Si", "Si", "Ge", "Ge", "Ge", "Ge", "Si", "Si", "Si", "Si", "Ge", "Ge", "Sc", "Sc", "Sc", "Sc", "Ge", "Ge", "Sc", "Sc", "Zn", "Zn", "Zn", "Sc", "Sc", "Sc", "Zn", "Zn", "Zn", "Sc", "Sc", "Sc", "Zn", "Zn", "Zn"], "cartesian_positions_angstrom": [[-8.036, 0.395, -17.081], [-1.83, 2.554, -17.026], [-4.359, 2.071, -16.837], [-6.824, 3.318, -17.172], [-3.374, 4.947, -17.054], [-0.314, 1.886, -15.105], [-5.827, 0.456, -15.09], [-0.819, 4.596, -14.742], [-5.575, 3.235, -14.666], [-2.949, 1.988, -14.324], [-3.496, 4.775, -14.15], [-7.152, 4.772, -12.397], [-4.751, 0.841, -12.456], [-7.603, 2.006, -12.425], [-2.349, 2.38, -11.743], [-2.052, 5.076, -11.804], [-4.792, 3.584, -11.82], [-7.72, 5.559, -9.939], [-5.84, 1.567, -9.914], [-4.033, 5.47, -9.826], [-2.005, 1.287, -9.641], [-5.89, 2.749, -7.828], [-7.8, 4.172, -7.918], [-3.962, 4.146, -7.824], [-1.957, 2.812, -7.816], [-3.919, 0.003, -5.88], [-0.004, -0.012, -5.91], [-5.892, 1.371, -5.875], [-1.951, 1.392, -5.877], [-1.96, 2.772, -3.921], [-5.881, 2.772, -3.921], [-3.921, 4.158, -3.921], [0.0, 4.158, -3.921], [0.0, 0.0, -1.96], [-3.921, 0.0, -1.96], [-1.96, 1.386, -1.96], [-5.881, 1.386, -1.96], [-5.881, 2.772, 0.0], [-1.96, 2.772, 0.0], [0.0, 4.158, 0.0], [-3.921, 4.158, 0.0], [-3.921, 0.0, 1.96], [0.0, 0.0, 1.96], [-5.881, 1.386, 1.96], [-1.96, 1.386, 1.96], [-1.96, 2.772, 3.921], [-5.881, 2.772, 3.921], [-3.921, 4.158, 3.921], [0.0, 4.158, 3.921], [-0.006, 0.012, 5.864], [-3.921, 0.006, 5.871], [-1.968, 1.402, 5.906], [-5.88, 1.394, 5.895], [-7.849, 4.156, 7.808], [-3.932, 4.183, 7.845], [-1.976, 2.759, 7.914], [-5.882, 2.763, 7.884], [0.02, 5.574, 9.719], [-3.963, 5.63, 9.771], [-1.995, 1.524, 10.031], [-5.89, 1.558, 10.004], [-5.781, 4.085, 11.251], [-2.054, 4.163, 11.184], [-0.075, 1.203, 12.138], [-3.755, 1.196, 12.502], [-3.932, 3.855, 13.219], [-0.017, 3.933, 12.928], [-6.08, 2.879, 14.659], [-1.885, 5.111, 14.499], [-1.069, 2.229, 14.505], [-4.562, 0.02, 14.974], [-7.025, 5.73, 14.638], [-5.936, 6.142, 17.221], [-3.3, 2.37, 16.078], [-0.367, 4.015, 16.964], [-5.492, 3.342, 17.446], [-3.216, 5.051, 17.193], [-0.83, 1.283, 16.903], [-4.322, 4.109, 19.878], [-1.713, 5.801, 19.405], [-7.227, 2.399, 19.508], [-4.174, 1.458, 19.057], [-2.071, 2.994, 18.785], [-6.89, 5.136, 19.596]]}}], "notes_on_the_results": {"notes": ["in its cell the two crystals have mixed, so the interface isn't abrupt: the barrier there is that of the mixed layer found, and not of the contact's own crystal and face, and the interface energy includes the heat of that reaction, as far as this thin cell and short search let it go", "the search could add or remove atoms at the chemical potentials given, as if from a reservoir, and the interface energy includes what that gained; had the two crystals been their only source, with pure elements left over, the same cells would give −0.36 J/m², or less if those elements reacted in turn"]}, "run_times": ["structure search with the learned potential PET-MAD, 5 runs (84 to 174 atoms): 319 to 1,133 s each on 16 vCPUs (AMD EPYC, Intel Xeon).", "r²SCAN relaxation in our DFT code (84 atoms): 53 s on 16 vCPUs (AMD EPYC).", "r²SCAN single point in our DFT code (84 atoms): 289 s on 16 vCPUs (AMD EPYC)."]}